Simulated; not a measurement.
{"formula": "Ca3Ag4Al7", "space_group": "C2/m", "property": "electric field gradients and quadrupole couplings", "method": {"name": "r²SCAN", "program": "dft", "known_error": "In our tests on 74 crystals, 83 quadrupole couplings of various elements lay typically 10% from the measured ones, and within 25% four times in five, though small ones can be far off."}, "notes": ["The gradients are for atoms at rest. Vzz is the tensor's principal value of largest size. A coupling is the size of eQVzz/h, for the isotope's tabulated quadrupole moment Q (Stone, IAEA, INDC(NDS)-0833, 2021). A site's number counts its element's sites in the structure's order."], "caution": "Some of these results are doubtful; see the notes after them.", "values": {"sites": {"Ca1": {"Vzz_1e21_V_per_m2": 1.83, "asymmetry": 0.25, "isotope": "43Ca", "quadrupole_coupling_size_MHz": 1.8, "highest_NQR_line_MHz": 0.384}, "Ca2": {"Vzz_1e21_V_per_m2": 1.39, "asymmetry": 0.61, "isotope": "43Ca", "quadrupole_coupling_size_MHz": 1.37, "highest_NQR_line_MHz": 0.283}, "Ag1": {"Vzz_1e21_V_per_m2": 5.34, "asymmetry": 0.83}, "Ag2": {"Vzz_1e21_V_per_m2": -3.94, "asymmetry": 0.83}, "Al1": {"Vzz_1e21_V_per_m2": 1.43, "asymmetry": 0.86, "Vzz_axis": "along b", "isotope": "27Al", "quadrupole_coupling_size_MHz": 5.08, "highest_NQR_line_MHz": 1.37}, "Al2": {"Vzz_1e21_V_per_m2": 1.79, "asymmetry": 0.33, "Vzz_axis": "at 81° to its shortest bond (to Ag)", "isotope": "27Al", "quadrupole_coupling_size_MHz": 6.33, "highest_NQR_line_MHz": 1.86}, "Al3": {"Vzz_1e21_V_per_m2": 1.21, "asymmetry": 0.69, "Vzz_axis": "along a", "isotope": "27Al", "quadrupole_coupling_size_MHz": 4.3, "highest_NQR_line_MHz": 1.2}, "Al4": {"Vzz_1e21_V_per_m2": -1.37, "asymmetry": 0.82, "Vzz_axis": "at 36° to its shortest bond (to Ag)", "isotope": "27Al", "quadrupole_coupling_size_MHz": 4.87, "highest_NQR_line_MHz": 1.33}}}, "structure": {"cell": {"a": 16.029, "b": 4.401, "c": 9.704, "beta": 125.08}, "sites": [["Ca", "2a", 0, 0, 0], ["Ca", "4i", 0.3042, 0, 0.3077], ["Ag", "4i", 0.1217, 0, 0.8407], ["Ag", "4i", 0.3379, 0, 0.7119], ["Al", "2c", 0, 0, 0.5], ["Al", "4i", 0.1378, 0, 0.4144], ["Al", "4i", 0.3237, 0, 0.9773], ["Al", "4i", 0.4988, 0, 0.7006]], "relaxed_in": "r²SCAN", "starting_structure": "a calculated one from the Alexandria database"}, "ground_state": {"method": "r²SCAN", "program": "dft", "energy_above_hull_meV_per_atom": 35, "magnetic_order": "none"}, "notes_on_the_results": {"notes": ["By Löwdin's projections, Al1's p orbital along the axis of Vzz holds 0.72 electrons, and the two across it 0.83 each on average; Al2's p orbital along the axis of Vzz holds 0.74 electrons, and the two across it 0.85 each on average; Al4's p orbital along the axis of Vzz holds 0.87 electrons, and the two across it 0.79 each on average. These counts move charge from anions to cations, so they compare only between sites with like neighbours, and to about 0.03 electron. In our tests an imbalance of under 0.2 electron followed the gradient poorly.", "At Ca1, Ca2, Ag1 and Ag2, a coarser mesh of k-points may change the gradient by up to a quarter, or by 0.04 × 10²¹ V/m² where it is small.", "Where the asymmetry is near 1, Vzz's sign and axis say little."]}, "run_times": {"this_property": ["r²SCAN single point with electric field gradients, 2 runs (14 atoms): 11 s (324 k-points) and 18 s (675 k-points) on 16 vCPUs (AMD EPYC).", "r²SCAN single point (14 atoms, 324 k-points): 18 s on 16 vCPUs (AMD EPYC).", "Together these used 13 vCPU-minutes."]}}